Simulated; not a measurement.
{"formula": "TiTcCoSn", "space_group": "F-43m", "property": "refractive index and optical absorption", "method": {"name": "r²SCAN by independent particles, moved to HSE06's gap, without excitons, local fields, phonons or spin–orbit coupling", "program": "dft", "known_error": "Our tests don't cover a spectrum that fails its checks."}, "notes": ["HSE06 can open a false gap in a magnetic chalcogenide, pnictide or intermetallic compound of V, Cr, Fe, Co or Ni that is really a metal, or make a real gap far too wide: in one of our tests three times the measured one.", "The remaining notes are on the crystal's structure and ground state.", "r²SCAN puts the magnetic metals Cr, Fe and Co too low in energy beside many of their compounds, so one that has been made can seem unstable, most of all where that element is among its competing phases. r²SCAN puts grey tin, the reference for Sn, about 0.1 eV per atom too far below white tin, the metal (against the real difference in Mehl et al., arXiv:2010.07168). So a metal's formation energy can be about 0.1 eV too high for each Sn atom, as our fit to measured intermetallics also finds, with a wide scatter. That changes its energy above the hull only where elemental Sn is a competing phase.", "The ground state's two gaps alone don't show whether spin–orbit coupling has inverted the bands.", "r²SCAN can choose the wrong magnetic order, or give one to a crystal that really has none."], "caution": "Some of these results are doubtful; see the notes after them.", "structure": {"cell": {"a": 6.176}, "sites": [["Ti", "4a", 0, 0, 0], ["Tc", "4c", 0.25, 0.25, 0.25], ["Co", "4d", 0.75, 0.75, 0.75], ["Sn", "4b", 0.5, 0.5, 0.5]], "relaxed_in": "r²SCAN", "starting_structure": "a calculated one from the Open Quantum Materials Database"}, "values": {"refractive_index_at_589_nm": null, "onset_of_direct_absorption_at_1_per_μm_eV": null}, "ground_state": {"method": "r²SCAN", "program": "dft", "energy_above_hull_meV_per_atom": 47, "magnetic_order": "antiferromagnetic", "kind_of_order_is_decided_in_this_method": false}, "notes_on_the_results": {"notes": ["The unshifted direct gap is under 0.15 eV. The dipoles grow as one over that gap, and a shift doesn't shrink them, so the absorption near the edge can be far too high. So none of the figures in these notes is given as a value.", "Optical spectrum by independent particles, in the DFT code with r²SCAN, without excitons, local fields, phonons or spin–orbit coupling. Every transition is moved up by 0.69 eV, which makes the least direct gap 0.79 eV, as in HSE06. The band gap in HSE06 is 0.37 eV, and without phonons nothing is absorbed between the two.", "The transition across r²SCAN's least direct gap is weak: its Kane energy 2|p|²/m is 0.85 eV, as a mean over polarisations. Both ends of the gap are degenerate there, and the Kane energy is for one state at one end, summed over those at the other. If their numbers differ, that one state is at the end with fewer. The first one at that point whose mean Kane energy is 1 eV or more lies 2.34 eV higher. But absorption is strong just above that gap, from transitions at other k-points, so this one doesn't describe the edge, which is given no Kane energy.", "Averaged over polarisations, absorption reaches 1 per μm (10⁴ cm⁻¹) at 0.79 eV, which is 0.42 eV above the band gap of 0.37 eV, and 10 per μm at 0.85 eV. At 589 nm (2.10 eV) it is 49 per μm.", "Up to 8 eV, the mean ε₂, smoothed by 0.1 eV, has peaks of 12 at 1.0 eV, 36 at 2.5 eV and 31 at 3.6 eV.", "With the ions held, the mean permittivity is 29.04 in the static limit, for a long-wave index of 5.39 and a birefringence of 0.013. At 589 nm the mean refractive index is 6.41, with a birefringence of 0.419. That photon's energy lies above the direct gap, so the index there is the real part of a complex one, and can change fast with the wavelength. The mean index doesn't rise from 656 nm to 486, where it is 6.39 and 4.71, so it has no Abbe number.", "Sunlight (AM1.5G) offers 67.3 mA/cm² above the band gap of 0.37 eV, of which a film 500 nm thick on a mirror, with no reflection at its front, absorbs 55.1 by direct transitions. With only the radiative loss of a perfect absorber with that gap, the film's efficiency would be 6.4%.", "The shift exceeds the gap that it corrects, so the strength of the absorption near the edge is uncertain. In a magnet one shift for all transitions is crude, and those within an ion's own shell, which colour many such crystals, are missing. Its magnetic order, with its orbitals, has less symmetry than the given structure, and so adds to any difference between polarisations. Domains, or warmth, would average that part out.", "The remaining notes are on the crystal's structure and ground state.", "The magnetic order is undecided, since the lowest states are too close to rank with confidence. Only some starts reach its moments, and DFT often gives such a metal moments that the real one lacks, so this one's may not be real.", "Calculated moments can open a gap as narrow as this crystal's in one that is really a metal, as r²SCAN's do in TaSe₂, though a real gap may also be wider."]}, "run_times": {"this_property": ["HSE06 single point with band energies, 2 runs (8 atoms, 64 k-points, bands at 3 k-points, spin-polarised): 44 to 45 s each on 16 vCPUs (Intel Xeon).", "HSE06 single point (8 atoms, 64 k-points, spin-polarised): 89 s on 16 vCPUs (Intel Xeon).", "r²SCAN single point with independent-particle optics (8 atoms, 2,048 k-points, 114 bands, k·p interpolation between the k-points, spin-polarised): 4.0 min on 16 vCPUs (Intel Xeon).", "r²SCAN single point with independent-particle optics (8 atoms, 2,048 k-points, 1 k-point for the optics, 40 empty bands, spin-polarised): 3.0 min on 16 vCPUs (Intel Xeon).", "Together these used 2.7 vCPU-hours."]}}